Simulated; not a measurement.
{"material": "amorphous Tm₂O₃ on 4H-SiC", "family": "amorphous insulators on GaN and silicon carbide", "design": {"channel": "4H-SiC", "host": "Tm", "guest": null, "share": 0.5, "nitrogen": 0}, "what": "one periodic stack of amorphous Tm₂O₃ and 4H-SiC(0001), with two interfaces", "formula": "Tm36C120H24O66Si120", "method": "Quenched from the melt with the learned potential PET-MAD, and partly relaxed in r²SCAN (our DFT code) with the channel's inner planes held. The barriers use this stack's line-up, HSE06 edges for the channel, and dielectric-dependent PBE0 edges for the vibrating glass. The channel is two mirrored halves, whose backs are capped with hydrogen and face each other across a gap.", "check_against_measurements": {"summary": "Barriers for holes were compared with 18 photoemission values from three groups, mostly of simple oxides on GaN. A change of insulator within one group's values was 0.63 eV off, against 1.03 eV for predicting no change, but among the metal oxides alone it was hardly better than predicting no change. Barriers for electrons failed the same check (1.6 eV off, no better than no change), and oxynitrides, the interface's own dipole and the other properties are unchecked.", "properties": {"barrier for holes": {"bar": "missed, with an error in a change of 0.63 eV, where 0.5 was allowed and predicting no change gives 1.03", "least_change_taken_as_resolved": "0.65 eV"}}, "failed": {"barrier for electrons": "an error in a change of 1.63 eV, against a bar of 0.50 and 1.60 for predicting no change"}}, "known_limit": "Against 12 measured cases on GaN and SiC, ten of this method's conduction edges were within about 0.8 eV, as often high as low. MgO's was about 3 eV too low, and that of an oxide of Al and Ti 1.5 eV too high. So a change in the barrier for electrons between insulators was no better than predicting none. Where our DFT code holds a lanthanide's 4f shell in the core, it uses pslibrary's PAW files with an added f projector. That projector was set by agreement with VASP, so a repeat in VASP isn't wholly independent.", "caveats": ["The learned potential treated Tm as Lu. DFT has Tm with its 4f shell in the core, so the edges leave out any 4f levels.", "By our own rule, a cell is partly crystallised if its cations' strongest Bragg peak is over half a perfect crystal's. Glassy ones have 0.15 to 0.4 of it, and some lie between.", "The hybrid's gaps of these glasses can miss those of real films by about 2 eV either way. Silica's is 9.9 eV against a measured 8.9 (Afanas'ev and Stesmans, 2000), and MgO's barriers on GaN are 2.3 eV for holes and 0.1 for electrons, against a measured 1.2 and 2.8 (Supardan and colleagues, 2019)."], "quench_ps": 14.1, "partly_crystallised": false, "strongest_bragg_peak_of_the_cations": 0.444, "barriers_ev": {"electrons": -0.034, "holes": 2.556}, "r2scan_gap_at_one_k_point_ev": 2.146, "largest_force_left_ev_angstrom": 0.085, "structure_from_learned_potential": {"lattice_angstrom": [[9.228, 5.328, 0.0], [-9.228, 5.328, 0.0], [0.0, 0.0, 44.757]], "sites_fractional": [["Si", 0.9979, 0.5003, 0.6121], ["Si", 0.1631, 0.8319, 0.6112], ["Si", 0.0007, 0.001, 0.6108], ["Si", 0.1668, 0.3335, 0.612], ["Si", 0.3271, 0.6639, 0.6133], ["Si", 0.3289, 0.1647, 0.6113], ["Si", 0.4973, 0.5023, 0.6138], ["Si", 0.6643, 0.8319, 0.6116], ["Si", 0.4974, 0.0011, 0.6124], ["Si", 0.6632, 0.3331, 0.6129], ["Si", 0.8277, 0.6635, 0.6128], ["Si", 0.8287, 0.1642, 0.6129], ["C", 0.1642, 0.6658, 0.5979], ["C", 0.3312, 0.9988, 0.5977], ["C", 0.1652, 0.1675, 0.5971], ["C", 0.332, 0.5009, 0.5985], ["C", 0.4962, 0.8324, 0.5992], ["C", 0.4975, 0.3346, 0.5992], ["C", 0.6638, 0.6655, 0.5982], ["C", 0.8315, 0.9998, 0.5982], ["C", 0.6644, 0.167, 0.5985], ["C", 0.8301, 0.4985, 0.5985], ["C", 0.9955, 0.8309, 0.5982], ["C", 0.9971, 0.3316, 0.5991], ["Si", 0.1665, 0.6664, 0.5559], ["Si", 0.3332, 0.9997, 0.5558], ["Si", 0.1666, 0.1671, 0.5555], ["Si", 0.3334, 0.5003, 0.5563], ["Si", 0.4989, 0.8329, 0.5564], ["Si", 0.4997, 0.334, 0.5565], ["Si", 0.6661, 0.6662, 0.5561], ["Si", 0.833, 0.0001, 0.556], ["Si", 0.6663, 0.1669, 0.5562], ["Si", 0.8327, 0.4997, 0.5562], ["Si", 0.9989, 0.8325, 0.556], ["Si", 0.9993, 0.3328, 0.5564], ["C", 0.1667, 0.5, 0.5421], ["C", 0.3333, 0.8333, 0.5421], ["C", 0.1667, 1.0, 0.5421], ["C", 0.3333, 0.3333, 0.5421], ["C", 0.5, 0.6667, 0.5421], ["C", 0.5, 0.1667, 0.5421], ["C", 0.6667, 0.5, 0.5421], ["C", 0.8333, 0.8333, 0.5421], ["C", 0.6667, 1.0, 0.5421], ["C", 0.8333, 0.3333, 0.5421], ["C", 0.0, 0.6667, 0.5421], ["C", 0.0, 0.1667, 0.5421], ["Si", 0.1667, 0.5, 0.4998], ["Si", 0.3333, 0.8333, 0.4998], ["Si", 0.1667, 1.0, 0.4998], ["Si", 0.3333, 0.3333, 0.4998], ["Si", 0.5, 0.6667, 0.4998], ["Si", 0.5, 0.1667, 0.4998], ["Si", 0.6667, 0.5, 0.4998], ["Si", 0.8333, 0.8333, 0.4998], ["Si", 0.6667, 1.0, 0.4998], ["Si", 0.8333, 0.3333, 0.4998], ["Si", 0.0, 0.6667, 0.4998], ["Si", 0.0, 0.1667, 0.4998], ["C", 0.1667, 0.6667, 0.4857], ["C", 0.3333, 0.0, 0.4857], ["C", 0.1667, 0.1667, 0.4857], ["C", 0.3333, 0.5, 0.4857], ["C", 0.5, 0.8333, 0.4857], ["C", 0.5, 0.3333, 0.4857], ["C", 0.6667, 0.6667, 0.4857], ["C", 0.8333, 0.0, 0.4857], ["C", 0.6667, 0.1667, 0.4857], ["C", 0.8333, 0.5, 0.4857], ["C", 0.0, 0.8333, 0.4857], ["C", 0.0, 0.3333, 0.4857], ["Si", 0.1667, 0.6667, 0.4435], ["Si", 0.3333, 0.0, 0.4435], ["Si", 0.1667, 0.1667, 0.4435], ["Si", 0.3333, 0.5, 0.4435], ["Si", 0.5, 0.8333, 0.4435], ["Si", 0.5, 0.3333, 0.4435], ["Si", 0.6667, 0.6667, 0.4435], ["Si", 0.8333, 0.0, 0.4435], ["Si", 0.6667, 0.1667, 0.4435], ["Si", 0.8333, 0.5, 0.4435], ["Si", 0.0, 0.8333, 0.4435], ["Si", 0.0, 0.3333, 0.4435], ["C", 1.0, 0.5, 0.4296], ["C", 0.1667, 0.8333, 0.4296], ["C", 0.0, 0.0, 0.4296], ["C", 0.1667, 0.3333, 0.4296], ["C", 0.3333, 0.6667, 0.4296], ["C", 0.3333, 0.1667, 0.4296], ["C", 0.5, 0.5, 0.4296], ["C", 0.6667, 0.8333, 0.4296], ["C", 0.5, 1.0, 0.4296], ["C", 0.6667, 0.3333, 0.4296], ["C", 0.8333, 0.6667, 0.4296], ["C", 0.8333, 0.1667, 0.4296], ["Si", 1.0, 0.5, 0.3873], ["Si", 0.1667, 0.8333, 0.3873], ["Si", 0.0, 0.0, 0.3873], ["Si", 0.1667, 0.3333, 0.3873], ["Si", 0.3333, 0.6667, 0.3873], ["Si", 0.3333, 0.1667, 0.3873], ["Si", 0.5, 0.5, 0.3873], ["Si", 0.6667, 0.8333, 0.3873], ["Si", 0.5, 1.0, 0.3873], ["Si", 0.6667, 0.3333, 0.3873], ["Si", 0.8333, 0.6667, 0.3873], ["Si", 0.8333, 0.1667, 0.3873], ["C", 0.1667, 0.6667, 0.3732], ["C", 0.3333, 0.0, 0.3732], ["C", 0.1667, 0.1667, 0.3732], ["C", 0.3333, 0.5, 0.3732], ["C", 0.5, 0.8333, 0.3732], ["C", 0.5, 0.3333, 0.3732], ["C", 0.6667, 0.6667, 0.3732], ["C", 0.8333, 0.0, 0.3732], ["C", 0.6667, 0.1667, 0.3732], ["C", 0.8333, 0.5, 0.3732], ["C", 0.0, 0.8333, 0.3732], ["C", 0.0, 0.3333, 0.3732], ["H", 0.1667, 0.6667, 0.3493], ["H", 0.3333, 0.0, 0.3493], ["H", 0.1667, 0.1667, 0.3493], ["H", 0.3333, 0.5, 0.3493], ["H", 0.5, 0.8333, 0.3493], ["H", 0.5, 0.3333, 0.3493], ["H", 0.6667, 0.6667, 0.3493], ["H", 0.8333, 0.0, 0.3493], ["H", 0.6667, 0.1667, 0.3493], ["H", 0.8333, 0.5, 0.3493], ["H", 0.0, 0.8333, 0.3493], ["H", 0.0, 0.3333, 0.3493], ["Si", 0.0032, 0.5036, 0.0031], ["Si", 0.1674, 0.8371, 0.9993], ["Si", 0.002, 0.0033, 0.9986], ["Si", 0.1652, 0.3312, 0.0014], ["Si", 0.332, 0.6683, 0.9994], ["Si", 0.3348, 0.1714, 0.0], ["Si", 0.5014, 0.5059, 0.9993], ["Si", 0.6722, 0.8438, 0.9989], ["Si", 0.5048, 0.0084, 0.9993], ["Si", 0.6685, 0.3393, 0.9993], ["Si", 0.8353, 0.6732, 0.9987], ["Si", 0.8389, 0.1758, 0.0], ["C", 0.17, 0.6721, 0.0146], ["C", 0.3362, 0.0046, 0.0134], ["C", 0.168, 0.1672, 0.0147], ["C", 0.3336, 0.5025, 0.0137], ["C", 0.501, 0.8372, 0.0126], ["C", 0.502, 0.3388, 0.0134], ["C", 0.668, 0.6733, 0.013], ["C", 0.8366, 0.0061, 0.0136], ["C", 0.6696, 0.1732, 0.0138], ["C", 0.834, 0.5045, 0.014], ["C", 0.001, 0.8367, 0.0136], ["C", 0.0029, 0.3368, 0.0157], ["Si", 0.1678, 0.6681, 0.0565], ["Si", 0.3338, 0.0008, 0.0559], ["Si", 0.1667, 0.1662, 0.0564], ["Si", 0.3335, 0.5006, 0.0561], ["Si", 0.5001, 0.8339, 0.0557], ["Si", 0.5004, 0.3343, 0.056], ["Si", 0.6671, 0.6681, 0.0557], ["Si", 0.8339, 0.0008, 0.0559], ["Si", 0.667, 0.1679, 0.056], ["Si", 0.8329, 0.5007, 0.0562], ["Si", 0.0, 0.8339, 0.0558], ["Si", 0.0002, 0.3333, 0.057], ["C", 0.1667, 0.5, 0.0702], ["C", 0.3333, 0.8333, 0.0702], ["C", 0.1667, 1.0, 0.0702], ["C", 0.3333, 0.3333, 0.0702], ["C", 0.5, 0.6667, 0.0702], ["C", 0.5, 0.1667, 0.0702], ["C", 0.6667, 0.5, 0.0702], ["C", 0.8333, 0.8333, 0.0702], ["C", 0.6667, 1.0, 0.0702], ["C", 0.8333, 0.3333, 0.0702], ["C", 0.0, 0.6667, 0.0702], ["C", 0.0, 0.1667, 0.0702], ["Si", 0.1667, 0.5, 0.1125], ["Si", 0.3333, 0.8333, 0.1125], ["Si", 0.1667, 1.0, 0.1125], ["Si", 0.3333, 0.3333, 0.1125], ["Si", 0.5, 0.6667, 0.1125], ["Si", 0.5, 0.1667, 0.1125], ["Si", 0.6667, 0.5, 0.1125], ["Si", 0.8333, 0.8333, 0.1125], ["Si", 0.6667, 1.0, 0.1125], ["Si", 0.8333, 0.3333, 0.1125], ["Si", 0.0, 0.6667, 0.1125], ["Si", 0.0, 0.1667, 0.1125], ["C", 0.1667, 0.6667, 0.1266], ["C", 0.3333, 0.0, 0.1266], ["C", 0.1667, 0.1667, 0.1266], ["C", 0.3333, 0.5, 0.1266], ["C", 0.5, 0.8333, 0.1266], ["C", 0.5, 0.3333, 0.1266], ["C", 0.6667, 0.6667, 0.1266], ["C", 0.8333, 0.0, 0.1266], ["C", 0.6667, 0.1667, 0.1266], ["C", 0.8333, 0.5, 0.1266], ["C", 0.0, 0.8333, 0.1266], ["C", 0.0, 0.3333, 0.1266], ["Si", 0.1667, 0.6667, 0.1688], ["Si", 0.3333, 0.0, 0.1688], ["Si", 0.1667, 0.1667, 0.1688], ["Si", 0.3333, 0.5, 0.1688], ["Si", 0.5, 0.8333, 0.1688], ["Si", 0.5, 0.3333, 0.1688], ["Si", 0.6667, 0.6667, 0.1688], ["Si", 0.8333, 0.0, 0.1688], ["Si", 0.6667, 0.1667, 0.1688], ["Si", 0.8333, 0.5, 0.1688], ["Si", 0.0, 0.8333, 0.1688], ["Si", 0.0, 0.3333, 0.1688], ["C", 1.0, 0.5, 0.1827], ["C", 0.1667, 0.8333, 0.1827], ["C", 0.0, 0.0, 0.1827], ["C", 0.1667, 0.3333, 0.1827], ["C", 0.3333, 0.6667, 0.1827], ["C", 0.3333, 0.1667, 0.1827], ["C", 0.5, 0.5, 0.1827], ["C", 0.6667, 0.8333, 0.1827], ["C", 0.5, 1.0, 0.1827], ["C", 0.6667, 0.3333, 0.1827], ["C", 0.8333, 0.6667, 0.1827], ["C", 0.8333, 0.1667, 0.1827], ["Si", 1.0, 0.5, 0.225], ["Si", 0.1667, 0.8333, 0.225], ["Si", 0.0, 0.0, 0.225], ["Si", 0.1667, 0.3333, 0.225], ["Si", 0.3333, 0.6667, 0.225], ["Si", 0.3333, 0.1667, 0.225], ["Si", 0.5, 0.5, 0.225], ["Si", 0.6667, 0.8333, 0.225], ["Si", 0.5, 1.0, 0.225], ["Si", 0.6667, 0.3333, 0.225], ["Si", 0.8333, 0.6667, 0.225], ["Si", 0.8333, 0.1667, 0.225], ["C", 0.1667, 0.6667, 0.2391], ["C", 0.3333, 0.0, 0.2391], ["C", 0.1667, 0.1667, 0.2391], ["C", 0.3333, 0.5, 0.2391], ["C", 0.5, 0.8333, 0.2391], ["C", 0.5, 0.3333, 0.2391], ["C", 0.6667, 0.6667, 0.2391], ["C", 0.8333, 0.0, 0.2391], ["C", 0.6667, 0.1667, 0.2391], ["C", 0.8333, 0.5, 0.2391], ["C", 0.0, 0.8333, 0.2391], ["C", 0.0, 0.3333, 0.2391], ["H", 0.1667, 0.6667, 0.263], ["H", 0.3333, 0.0, 0.263], ["H", 0.1667, 0.1667, 0.263], ["H", 0.3333, 0.5, 0.263], ["H", 0.5, 0.8333, 0.263], ["H", 0.5, 0.3333, 0.263], ["H", 0.6667, 0.6667, 0.263], ["H", 0.8333, 0.0, 0.263], ["H", 0.6667, 0.1667, 0.263], ["H", 0.8333, 0.5, 0.263], ["H", 0.0, 0.8333, 0.263], ["H", 0.0, 0.3333, 0.263], ["Tm", 0.6468, 0.4914, 0.6829], ["O", 0.6616, 0.3275, 0.7116], ["O", 0.6589, 0.3314, 0.65], ["O", 0.1586, 0.83, 0.6476], ["Tm", 0.5121, 0.3612, 0.9307], ["O", 0.3105, 0.6165, 0.7145], ["O", 0.3168, 0.652, 0.65], ["Tm", 0.5113, 0.3853, 0.8044], ["O", 0.5176, 0.0211, 0.9624], ["O", 0.0043, 0.5094, 0.6486], ["O", 0.5346, 0.9576, 0.8242], ["O", 0.6749, 0.8605, 0.9616], ["Tm", 0.8328, 0.8463, 0.8083], ["O", 0.3304, 0.1754, 0.7041], ["Tm", 0.8407, 0.3728, 0.8757], ["O", 0.9476, 0.6314, 0.7665], ["Tm", 0.7287, 0.1613, 0.8028], ["O", 0.1585, 0.2829, 0.7562], ["O", 0.2174, 0.8175, 0.8959], ["O", 0.2721, 0.9834, 0.757], ["Tm", 0.4475, 0.7274, 0.8068], ["O", 0.0885, 0.0407, 0.8876], ["O", 0.2943, 0.9799, 0.8491], ["Tm", 0.9165, 0.5909, 0.8134], ["O", 0.1545, 0.2777, 0.8526], ["O", 0.9947, 0.4701, 0.908], ["Tm", 0.513, 0.6953, 0.9355], ["O", 0.2564, 0.3778, 0.9116], ["O", 0.8123, 0.1499, 0.6499], ["Tm", 0.8401, 0.9869, 0.6758], ["O", 0.8439, 0.1885, 0.9641], ["Tm", 0.335, 0.8205, 0.7348], ["O", 0.6219, 0.7504, 0.7799], ["Tm", 0.0474, 0.8529, 0.7432], ["O", 0.3139, 0.1516, 0.6472], ["O", 0.8065, 0.1513, 0.8898], ["Tm", 0.9937, 0.6744, 0.6786], ["O", 0.5378, 0.5723, 0.7116], ["Tm", 0.4623, 0.19, 0.7399], ["O", 0.717, 0.5877, 0.8173], ["Tm", 0.3478, 0.9949, 0.8024], ["O", 0.5035, 0.8796, 0.9113], ["Tm", 0.1546, 0.263, 0.8049], ["O", 0.2959, 0.1835, 0.8117], ["Tm", 0.1486, 0.4725, 0.937], ["O", 0.6727, 0.8795, 0.7084], ["O", 0.9104, 0.6088, 0.8628], ["Tm", 0.3608, 0.4747, 0.7482], ["O", 0.3254, 0.6552, 0.9618], ["O", 0.9052, 0.9199, 0.7628], ["Tm", 0.6979, 0.5961, 0.8675], ["O", 0.0053, 0.2332, 0.6978], ["O", 0.8362, 0.3578, 0.8269], ["Tm", 0.7126, 0.7484, 0.7374], ["O", 0.01, 0.5018, 0.967], ["O", 0.5409, 0.5932, 0.8985], ["O", 0.8246, 0.8406, 0.8584], ["O", 0.988, 0.5052, 0.7061], ["Tm", 0.9316, 0.0805, 0.8645], ["Tm", 0.1635, 0.1566, 0.9335], ["Tm", 0.4055, 0.8704, 0.8687], ["O", 0.5479, 0.1935, 0.789], ["O", 0.9062, 0.088, 0.8158], ["O", 0.8182, 0.6495, 0.6495], ["O", 0.4769, 0.3983, 0.8539], ["O", 0.4833, 0.0197, 0.7104], ["O", 0.4972, 0.0125, 0.6494], ["Tm", 0.9549, 0.1339, 0.7412], ["O", 0.501, 0.5128, 0.9623], ["Tm", 0.1638, 0.1715, 0.6793], ["Tm", 0.8497, 0.439, 0.7405], ["O", 0.3263, 0.7841, 0.7808], ["O", 0.1744, 0.3365, 0.6485], ["Tm", 0.8635, 0.521, 0.939], ["O", 0.3382, 0.1788, 0.963], ["Tm", 0.3392, 0.48, 0.87], ["O", 0.7024, 0.4327, 0.9017], ["O", 0.8336, 0.2359, 0.7594], ["Tm", 0.3184, 0.9928, 0.6772], ["Tm", 0.6618, 0.1745, 0.6794], ["O", 0.1728, 0.8379, 0.9633], ["O", 0.0261, 0.8258, 0.8176], ["Tm", 0.0656, 0.8388, 0.8666], ["Tm", 0.4932, 0.6953, 0.68], ["O", 0.669, 0.3509, 0.9619], ["O", 0.8333, 0.6706, 0.9625], ["O", 0.0083, 0.0089, 0.6473], ["O", 0.0004, 0.9888, 0.7082], ["O", 0.8324, 0.6585, 0.7124], ["O", 0.0079, 0.0106, 0.9626], ["O", 0.17, 0.8187, 0.7075], ["Tm", 0.299, 0.1741, 0.8628], ["Tm", 0.1265, 0.4624, 0.6812], ["O", 0.3563, 0.6696, 0.8515], ["O", 0.3711, 0.1585, 0.9081], ["O", 0.1538, 0.3169, 0.9652], ["O", 0.3514, 0.4815, 0.7981], ["Tm", 0.3318, 0.9525, 0.9326], ["Tm", 0.701, 0.0494, 0.9332], ["O", 0.4961, 0.3913, 0.7577], ["O", 0.5038, 0.5176, 0.6506], ["O", 0.6659, 0.8305, 0.6482]]}, "structure_after_r2scan": {"lattice_angstrom": [[9.228, 5.328, 0.0], [-9.228, 5.328, 0.0], [0.0, 0.0, 44.757]], "sites_fractional": [["Si", 0.9985, 0.4973, 0.612], ["Si", 0.1627, 0.8289, 0.6111], ["Si", 0.0006, 0.9974, 0.6106], ["Si", 0.1671, 0.3298, 0.6121], ["Si", 0.3271, 0.6608, 0.6134], ["Si", 0.3292, 0.1616, 0.6115], ["Si", 0.4977, 0.4989, 0.6135], ["Si", 0.6639, 0.8289, 0.6115], ["Si", 0.4978, 0.9978, 0.612], ["Si", 0.6638, 0.3294, 0.6127], ["Si", 0.8276, 0.6603, 0.6129], ["Si", 0.8297, 0.1611, 0.6126], ["C", 0.1645, 0.6634, 0.598], ["C", 0.3311, 0.9962, 0.5979], ["C", 0.1655, 0.1646, 0.5973], ["C", 0.332, 0.4979, 0.5987], ["C", 0.496, 0.8295, 0.5992], ["C", 0.4978, 0.3315, 0.5993], ["C", 0.664, 0.663, 0.5983], ["C", 0.8315, 0.9966, 0.5982], ["C", 0.665, 0.1642, 0.5985], ["C", 0.8306, 0.4959, 0.5986], ["C", 0.9953, 0.8279, 0.5982], ["C", 0.998, 0.3292, 0.5992], ["Si", 0.1666, 0.666, 0.556], ["Si", 0.333, 0.9992, 0.5559], ["Si", 0.1667, 0.1666, 0.5556], ["Si", 0.3334, 0.4998, 0.5564], ["Si", 0.4987, 0.8323, 0.5564], ["Si", 0.4996, 0.3334, 0.5565], ["Si", 0.6662, 0.6657, 0.5562], ["Si", 0.833, 0.9995, 0.5559], ["Si", 0.6665, 0.1664, 0.5561], ["Si", 0.8327, 0.4993, 0.5563], ["Si", 0.9987, 0.8318, 0.556], ["Si", 0.9995, 0.3324, 0.5564], ["C", 0.1667, 0.5, 0.5421], ["C", 0.3333, 0.8333, 0.5421], ["C", 0.1667, 1.0, 0.5421], ["C", 0.3333, 0.3333, 0.5421], ["C", 0.5, 0.6667, 0.5421], ["C", 0.5, 0.1667, 0.5421], ["C", 0.6667, 0.5, 0.5421], ["C", 0.8333, 0.8333, 0.5421], ["C", 0.6667, 1.0, 0.5421], ["C", 0.8333, 0.3333, 0.5421], ["C", 0.0, 0.6667, 0.5421], ["C", 0.0, 0.1667, 0.5421], ["Si", 0.1667, 0.5, 0.4998], ["Si", 0.3333, 0.8333, 0.4998], ["Si", 0.1667, 1.0, 0.4998], ["Si", 0.3333, 0.3333, 0.4998], ["Si", 0.5, 0.6667, 0.4998], ["Si", 0.5, 0.1667, 0.4998], ["Si", 0.6667, 0.5, 0.4998], ["Si", 0.8333, 0.8333, 0.4998], ["Si", 0.6667, 1.0, 0.4998], ["Si", 0.8333, 0.3333, 0.4998], ["Si", 0.0, 0.6667, 0.4998], ["Si", 0.0, 0.1667, 0.4998], ["C", 0.1667, 0.6667, 0.4857], ["C", 0.3333, 0.0, 0.4857], ["C", 0.1667, 0.1667, 0.4857], ["C", 0.3333, 0.5, 0.4857], ["C", 0.5, 0.8333, 0.4857], ["C", 0.5, 0.3333, 0.4857], ["C", 0.6667, 0.6667, 0.4857], ["C", 0.8333, 0.0, 0.4857], ["C", 0.6667, 0.1667, 0.4857], ["C", 0.8333, 0.5, 0.4857], ["C", 0.0, 0.8333, 0.4857], ["C", 0.0, 0.3333, 0.4857], ["Si", 0.1667, 0.6667, 0.4435], ["Si", 0.3333, 0.0, 0.4435], ["Si", 0.1667, 0.1667, 0.4435], ["Si", 0.3333, 0.5, 0.4435], ["Si", 0.5, 0.8333, 0.4435], ["Si", 0.5, 0.3333, 0.4435], ["Si", 0.6667, 0.6667, 0.4435], ["Si", 0.8333, 0.0, 0.4435], ["Si", 0.6667, 0.1667, 0.4435], ["Si", 0.8333, 0.5, 0.4435], ["Si", 0.0, 0.8333, 0.4435], ["Si", 0.0, 0.3333, 0.4435], ["C", 1.0, 0.5, 0.4296], ["C", 0.1667, 0.8333, 0.4296], ["C", 0.0, 0.0, 0.4296], ["C", 0.1667, 0.3333, 0.4296], ["C", 0.3333, 0.6667, 0.4296], ["C", 0.3333, 0.1667, 0.4296], ["C", 0.5, 0.5, 0.4296], ["C", 0.6667, 0.8333, 0.4296], ["C", 0.5, 1.0, 0.4296], ["C", 0.6667, 0.3333, 0.4296], ["C", 0.8333, 0.6667, 0.4296], ["C", 0.8333, 0.1667, 0.4296], ["Si", 1.0, 0.5, 0.3873], ["Si", 0.1667, 0.8333, 0.3873], ["Si", 0.0, 0.0, 0.3873], ["Si", 0.1667, 0.3333, 0.3873], ["Si", 0.3333, 0.6667, 0.3873], ["Si", 0.3333, 0.1667, 0.3873], ["Si", 0.5, 0.5, 0.3873], ["Si", 0.6667, 0.8333, 0.3873], ["Si", 0.5, 1.0, 0.3873], ["Si", 0.6667, 0.3333, 0.3873], ["Si", 0.8333, 0.6667, 0.3873], ["Si", 0.8333, 0.1667, 0.3873], ["C", 0.1667, 0.6667, 0.3732], ["C", 0.3333, 0.0, 0.3732], ["C", 0.1667, 0.1667, 0.3732], ["C", 0.3333, 0.5, 0.3732], ["C", 0.5, 0.8333, 0.3732], ["C", 0.5, 0.3333, 0.3732], ["C", 0.6667, 0.6667, 0.3732], ["C", 0.8333, 0.0, 0.3732], ["C", 0.6667, 0.1667, 0.3732], ["C", 0.8333, 0.5, 0.3732], ["C", 0.0, 0.8333, 0.3732], ["C", 0.0, 0.3333, 0.3732], ["H", 0.1667, 0.6667, 0.3493], ["H", 0.3333, 0.0, 0.3493], ["H", 0.1667, 0.1667, 0.3493], ["H", 0.3333, 0.5, 0.3493], ["H", 0.5, 0.8333, 0.3493], ["H", 0.5, 0.3333, 0.3493], ["H", 0.6667, 0.6667, 0.3493], ["H", 0.8333, 0.0, 0.3493], ["H", 0.6667, 0.1667, 0.3493], ["H", 0.8333, 0.5, 0.3493], ["H", 0.0, 0.8333, 0.3493], ["H", 0.0, 0.3333, 0.3493], ["Si", 0.0045, 0.502, 0.0032], ["Si", 0.1675, 0.8354, 0.9994], ["Si", 0.0006, 0.0006, 0.999], ["Si", 0.165, 0.3283, 0.0018], ["Si", 0.3329, 0.6661, 0.9996], ["Si", 0.3353, 0.1694, 0.0004], ["Si", 0.5012, 0.5023, 0.9999], ["Si", 0.6724, 0.8405, 0.9997], ["Si", 0.5054, 0.0056, 0.9997], ["Si", 0.668, 0.3364, 0.9997], ["Si", 0.8358, 0.6705, 0.9986], ["Si", 0.8386, 0.1741, 0.0005], ["C", 0.1708, 0.6709, 0.0145], ["C", 0.3365, 0.0026, 0.0134], ["C", 0.1678, 0.1646, 0.0148], ["C", 0.3335, 0.5001, 0.0137], ["C", 0.5014, 0.8349, 0.0128], ["C", 0.502, 0.3364, 0.0138], ["C", 0.6685, 0.6705, 0.013], ["C", 0.8362, 0.0044, 0.0138], ["C", 0.6693, 0.1709, 0.014], ["C", 0.8348, 0.5024, 0.0139], ["C", 0.0009, 0.8348, 0.0135], ["C", 0.0032, 0.3353, 0.0158], ["Si", 0.1679, 0.6678, 0.0564], ["Si", 0.3338, 0.0004, 0.0559], ["Si", 0.1666, 0.1656, 0.0564], ["Si", 0.3333, 0.5, 0.0561], ["Si", 0.5, 0.8333, 0.0558], ["Si", 0.5003, 0.3337, 0.0561], ["Si", 0.6673, 0.6676, 0.0557], ["Si", 0.8339, 0.0005, 0.056], ["Si", 0.6669, 0.1675, 0.0561], ["Si", 0.8331, 0.5003, 0.0561], ["Si", 1.0, 0.8335, 0.0557], ["Si", 0.0002, 0.333, 0.0571], ["C", 0.1667, 0.5, 0.0702], ["C", 0.3333, 0.8333, 0.0702], ["C", 0.1667, 1.0, 0.0702], ["C", 0.3333, 0.3333, 0.0702], ["C", 0.5, 0.6667, 0.0702], ["C", 0.5, 0.1667, 0.0702], ["C", 0.6667, 0.5, 0.0702], ["C", 0.8333, 0.8333, 0.0702], ["C", 0.6667, 1.0, 0.0702], ["C", 0.8333, 0.3333, 0.0702], ["C", 0.0, 0.6667, 0.0702], ["C", 0.0, 0.1667, 0.0702], ["Si", 0.1667, 0.5, 0.1125], ["Si", 0.3333, 0.8333, 0.1125], ["Si", 0.1667, 1.0, 0.1125], ["Si", 0.3333, 0.3333, 0.1125], ["Si", 0.5, 0.6667, 0.1125], ["Si", 0.5, 0.1667, 0.1125], ["Si", 0.6667, 0.5, 0.1125], ["Si", 0.8333, 0.8333, 0.1125], ["Si", 0.6667, 1.0, 0.1125], ["Si", 0.8333, 0.3333, 0.1125], ["Si", 0.0, 0.6667, 0.1125], ["Si", 0.0, 0.1667, 0.1125], ["C", 0.1667, 0.6667, 0.1266], ["C", 0.3333, 0.0, 0.1266], ["C", 0.1667, 0.1667, 0.1266], ["C", 0.3333, 0.5, 0.1266], ["C", 0.5, 0.8333, 0.1266], ["C", 0.5, 0.3333, 0.1266], ["C", 0.6667, 0.6667, 0.1266], ["C", 0.8333, 0.0, 0.1266], ["C", 0.6667, 0.1667, 0.1266], ["C", 0.8333, 0.5, 0.1266], ["C", 0.0, 0.8333, 0.1266], ["C", 0.0, 0.3333, 0.1266], ["Si", 0.1667, 0.6667, 0.1688], ["Si", 0.3333, 0.0, 0.1688], ["Si", 0.1667, 0.1667, 0.1688], ["Si", 0.3333, 0.5, 0.1688], ["Si", 0.5, 0.8333, 0.1688], ["Si", 0.5, 0.3333, 0.1688], ["Si", 0.6667, 0.6667, 0.1688], ["Si", 0.8333, 0.0, 0.1688], ["Si", 0.6667, 0.1667, 0.1688], ["Si", 0.8333, 0.5, 0.1688], ["Si", 0.0, 0.8333, 0.1688], ["Si", 0.0, 0.3333, 0.1688], ["C", 1.0, 0.5, 0.1827], ["C", 0.1667, 0.8333, 0.1827], ["C", 0.0, 0.0, 0.1827], ["C", 0.1667, 0.3333, 0.1827], ["C", 0.3333, 0.6667, 0.1827], ["C", 0.3333, 0.1667, 0.1827], ["C", 0.5, 0.5, 0.1827], ["C", 0.6667, 0.8333, 0.1827], ["C", 0.5, 1.0, 0.1827], ["C", 0.6667, 0.3333, 0.1827], ["C", 0.8333, 0.6667, 0.1827], ["C", 0.8333, 0.1667, 0.1827], ["Si", 1.0, 0.5, 0.225], ["Si", 0.1667, 0.8333, 0.225], ["Si", 0.0, 0.0, 0.225], ["Si", 0.1667, 0.3333, 0.225], ["Si", 0.3333, 0.6667, 0.225], ["Si", 0.3333, 0.1667, 0.225], ["Si", 0.5, 0.5, 0.225], ["Si", 0.6667, 0.8333, 0.225], ["Si", 0.5, 1.0, 0.225], ["Si", 0.6667, 0.3333, 0.225], ["Si", 0.8333, 0.6667, 0.225], ["Si", 0.8333, 0.1667, 0.225], ["C", 0.1667, 0.6667, 0.2391], ["C", 0.3333, 0.0, 0.2391], ["C", 0.1667, 0.1667, 0.2391], ["C", 0.3333, 0.5, 0.2391], ["C", 0.5, 0.8333, 0.2391], ["C", 0.5, 0.3333, 0.2391], ["C", 0.6667, 0.6667, 0.2391], ["C", 0.8333, 0.0, 0.2391], ["C", 0.6667, 0.1667, 0.2391], ["C", 0.8333, 0.5, 0.2391], ["C", 0.0, 0.8333, 0.2391], ["C", 0.0, 0.3333, 0.2391], ["H", 0.1667, 0.6667, 0.263], ["H", 0.3333, 0.0, 0.263], ["H", 0.1667, 0.1667, 0.263], ["H", 0.3333, 0.5, 0.263], ["H", 0.5, 0.8333, 0.263], ["H", 0.5, 0.3333, 0.263], ["H", 0.6667, 0.6667, 0.263], ["H", 0.8333, 0.0, 0.263], ["H", 0.6667, 0.1667, 0.263], ["H", 0.8333, 0.5, 0.263], ["H", 0.0, 0.8333, 0.263], ["H", 0.0, 0.3333, 0.263], ["Tm", 0.6464, 0.4787, 0.6823], ["O", 0.6606, 0.3141, 0.7113], ["O", 0.6608, 0.3238, 0.6499], ["O", 0.1573, 0.8251, 0.6477], ["Tm", 0.5095, 0.353, 0.9307], ["O", 0.3104, 0.5983, 0.7144], ["O", 0.3173, 0.6473, 0.6504], ["Tm", 0.515, 0.3665, 0.8045], ["O", 0.52, 0.0154, 0.9627], ["O", 0.0053, 0.5035, 0.6486], ["O", 0.538, 0.9406, 0.8238], ["O", 0.6762, 0.8538, 0.9621], ["Tm", 0.8377, 0.8273, 0.8085], ["O", 0.3273, 0.16, 0.7053], ["Tm", 0.8402, 0.3538, 0.8765], ["O", 0.9518, 0.6245, 0.767], ["Tm", 0.7344, 0.1458, 0.8029], ["O", 0.158, 0.2648, 0.7565], ["O", 0.2218, 0.7954, 0.8963], ["O", 0.2781, 0.9665, 0.7575], ["Tm", 0.4512, 0.7086, 0.8068], ["O", 0.0905, 0.0221, 0.8883], ["O", 0.2995, 0.9621, 0.8499], ["Tm", 0.9239, 0.5751, 0.8139], ["O", 0.1571, 0.2568, 0.8529], ["O", 0.9922, 0.4522, 0.9086], ["Tm", 0.5176, 0.6846, 0.9362], ["O", 0.2612, 0.366, 0.9122], ["O", 0.8158, 0.1443, 0.6496], ["Tm", 0.84, 0.9775, 0.6757], ["O", 0.8434, 0.1879, 0.9644], ["Tm", 0.3382, 0.8047, 0.7342], ["O", 0.6275, 0.7311, 0.7806], ["Tm", 0.0554, 0.8453, 0.7432], ["O", 0.3158, 0.147, 0.6477], ["O", 0.8082, 0.1336, 0.8899], ["Tm", 0.9945, 0.6654, 0.6781], ["O", 0.5384, 0.558, 0.7118], ["Tm", 0.4656, 0.1742, 0.7399], ["O", 0.7223, 0.568, 0.8176], ["Tm", 0.3527, 0.9775, 0.8029], ["O", 0.5071, 0.8681, 0.9118], ["Tm", 0.1569, 0.2398, 0.805], ["O", 0.3006, 0.1636, 0.8122], ["Tm", 0.1516, 0.4661, 0.9377], ["O", 0.6731, 0.8639, 0.7089], ["O", 0.9135, 0.5907, 0.8634], ["Tm", 0.3609, 0.4562, 0.748], ["O", 0.3298, 0.6533, 0.9617], ["O", 0.9103, 0.9087, 0.7633], ["Tm", 0.6992, 0.5759, 0.8676], ["O", 0.999, 0.2173, 0.6977], ["O", 0.8414, 0.3413, 0.8272], ["Tm", 0.7167, 0.7327, 0.7372], ["O", 0.0145, 0.5005, 0.9669], ["O", 0.5441, 0.5729, 0.8995], ["O", 0.8239, 0.8206, 0.8586], ["O", 0.9898, 0.4952, 0.7063], ["Tm", 0.9317, 0.0599, 0.8651], ["Tm", 0.1633, 0.1464, 0.9347], ["Tm", 0.4132, 0.8554, 0.8691], ["O", 0.5519, 0.1784, 0.7895], ["O", 0.9074, 0.0695, 0.8162], ["O", 0.8177, 0.6446, 0.6499], ["O", 0.4799, 0.3814, 0.8539], ["O", 0.4853, 0.0063, 0.7102], ["O", 0.4991, 0.0074, 0.6491], ["Tm", 0.9525, 0.1197, 0.7411], ["O", 0.5004, 0.5052, 0.9629], ["Tm", 0.1631, 0.1602, 0.6791], ["Tm", 0.8487, 0.4333, 0.7399], ["O", 0.33, 0.7646, 0.7805], ["O", 0.1738, 0.3276, 0.6488], ["Tm", 0.8615, 0.5102, 0.9396], ["O", 0.3392, 0.1766, 0.9633], ["Tm", 0.3419, 0.462, 0.8702], ["O", 0.7014, 0.4137, 0.9016], ["O", 0.8354, 0.2257, 0.7598], ["Tm", 0.3206, 0.9836, 0.6767], ["Tm", 0.6657, 0.1655, 0.6786], ["O", 0.1734, 0.8372, 0.9632], ["O", 0.0316, 0.8098, 0.819], ["Tm", 0.0698, 0.8196, 0.868], ["Tm", 0.4946, 0.6818, 0.6793], ["O", 0.6674, 0.3467, 0.9623], ["O", 0.8341, 0.6642, 0.9622], ["O", 0.008, 0.0024, 0.6471], ["O", 0.999, 0.9717, 0.7079], ["O", 0.8306, 0.6362, 0.7128], ["O", 0.0023, 0.005, 0.9628], ["O", 0.1733, 0.8058, 0.7074], ["Tm", 0.3014, 0.1551, 0.8639], ["Tm", 0.127, 0.453, 0.6808], ["O", 0.3642, 0.6542, 0.8517], ["O", 0.376, 0.1434, 0.9084], ["O", 0.1529, 0.3095, 0.9655], ["O", 0.3521, 0.4614, 0.7983], ["Tm", 0.3359, 0.9377, 0.9327], ["Tm", 0.7037, 0.0395, 0.9347], ["O", 0.4998, 0.3766, 0.7579], ["O", 0.505, 0.5114, 0.6506], ["O", 0.6636, 0.8262, 0.6482]]}, "definitions": "The barrier for holes is the channel's valence edge less the insulator's, and that for electrons is the insulator's conduction edge less the channel's. By our own rule, the glass's valence edge passes over one filled level for every 20 anions, which in oxides usually puts it 0.2 to 0.7 eV under the highest, and with nitrogen can put it further. Its conduction edge passes over up to as many empty levels that are spread over fewer than ten atoms.", "run_times": ["r²SCAN and HSE06 on the channel's crystal in our DFT code (8 atoms): 8 s on 16 vCPUs (Intel Xeon).", "melt, quench and vibrations of the glass with PET-MAD, 6 runs (100 atoms): 1,040 to 2,305 s each on 4 vCPUs (AMD EPYC, Intel Xeon).", "r²SCAN relaxation of the glass in our DFT code, 6 runs (100 atoms): 101 to 878 s each on 16 vCPUs (AMD EPYC, Intel Xeon).", "levels of the glass in our DFT code, once with HSE06 and twice with dielectric-dependent PBE0, 6 runs (100 atoms): 205 to 472 s each on 16 vCPUs (AMD EPYC, Intel Xeon).", "melt and quench of the insulator on the channel with PET-MAD, 10 runs (270 atoms): 822 to 1,929 s each on 16 vCPUs (AMD EPYC, Intel Xeon).", "r²SCAN relaxation of the stack in our DFT code, 10 runs (366 atoms): 177 to 464 s each on 16 vCPUs (AMD EPYC, Intel Xeon)."]}